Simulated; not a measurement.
{"formula": "HoVO4", "space_group": "I4_1/amd", "property": "the elastic constants, and the bulk, shear and Young's moduli", "method": {"name": "small strains, starting from the crystal as relaxed in LAK", "program": "VASP 6.6.1", "run_in": "LAK", "as_run": ["VASP strained the relaxed crystal, in LAK."], "in_general": "The cell is strained slightly along each independent direction, its atoms are relaxed, and the elastic constants are read from the stresses, in the ground state's own method and magnetic order. The moduli are Hill's means for a dense polycrystal at 0 K. They say how a perfect crystal gives at first, and nothing of when it yields or breaks. Our DFT code, VASP or ABINIT gives the forces and stresses, and our own scripts fit the constants to them. Outside our DFT code they also relax the atoms, and they correct VASP's stress for its cutoff.", "caveats": ["Our PAW files hold the 4f electrons of Ho in the core, as those of a trivalent ion, so its 4f moments and levels are left out unless a method treats that shell by name."]}, "notes": ["VASP strained the relaxed crystal, in LAK."], "caution": "Some of these results are doubtful; see the notes after them.", "structure": {"origin_choice": 2, "cell": {"a": 7.125, "c": 6.319}, "sites": [["Ho", "4a", 0, 0.75, 0.125], ["V", "4b", 0, 0.25, 0.375], ["O", "16h", 0, 0.0652, 0.2012]], "relaxed_in": "LAK", "starting_structure": "a measured one from the Crystallography Open Database"}, "values": {"bulk_modulus_in_GPa": 143, "shear_modulus_in_GPa": 53, "Young's_modulus_in_GPa": 143}, "notes_on_the_results": {"notes": ["Elastic constants in GPa (atoms relaxed under strains of about 1%, x along a and y in the plane of a and b): C₁₁ = 253, C₁₂ = 56.4, C₁₃ = 92.9, C₃₃ = 312, C₄₄ = 47.9, C₆₆ = 21.0.", "A polycrystal, by Hill's mean: bulk modulus 143 GPa, shear modulus 53.5 GPa, Young's modulus 143 GPa, Poisson's ratio 0.33. The crystal is so anisotropic that the mean is only a rough guide, since Reuss's and Voigt's bounds put the shear modulus between 45.3 and 61.7 GPa."]}, "run_times": {"this_calculation": ["The learned potential PET-OMat, finite-difference Hessian to precondition DFT's relaxation, 4 runs (12 atoms): 12 to 15 s each on 4 vCPUs (AMD EPYC), summing to 52 s.", "VASP, LAK relaxation in a fixed cell for the elastic constants, 4 runs (12 atoms, 5×5×5 k-mesh): from 4.9 min (4 steps) to 8.1 min (5 steps) on 16 vCPUs (AMD EPYC), summing to 23 min.", "Together these used 6.2 vCPU-hours."]}}